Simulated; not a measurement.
{"formula": "Sr2NiPtIn4", "space_group": "Amm2", "property": "relaxed structure and formation energy", "method": {"name": "r²SCAN", "program": "dft", "known_error": "On alloys and other crystals with few anions or none in our tests, it missed measured formation enthalpies by 0.05 eV per atom and volumes by 1.5% on average. Its competing phases and elements may have used any of our builds. Put on one zero, their energies agreed within 0.13 meV per atom in nine of ten, but about one magnetic run in fifty ended in another state."}, "notes": ["A learned potential took the relaxation's first steps, and DFT finished it. No distortion of lower symmetry was looked for, except any that an order of spins or orbitals brings, so the crystal may be unstable against one.", "The values with spin–orbit coupling rest on a further run, with no atom moved. All the others leave it out.", "The hull is built from a list of measured and predicted phases of these elements, in the same method. Most of those were relaxed by a learned potential and then loosely by DFT, which in a few left the potential's cell as it was.", "In our tests the cohesive energies of 22 transition metals missed by 0.4 eV per atom on average, and a compound carries its elements' errors in proportion.", "The states at the Fermi level are averaged over about 0.1 eV.", "A label such as Sr1 counts that element's sites, in the structure's order.", "Our list of phases has no other structure of this formula, so none was compared."], "values": {"formation_energy_eV_per_atom": -0.603, "energy_above_hull_meV_per_atom": 30, "cohesive_energy_eV_per_atom": 3.54, "band_gap_eV": 0.0, "states_at_fermi_level_per_eV_per_atom": 0.42, "unenhanced_sommerfeld_coefficient_mJ_per_K2_per_mol_of_atoms": 0.99, "density_g_per_cm3": 7.66, "volume_Å3_per_atom": 24.08, "magnetic_order": "none", "formation_energy_with_spin_orbit_eV_per_atom": -0.597, "band_gap_with_spin_orbit_eV": 0.0, "states_at_fermi_level_with_spin_orbit_per_eV_per_atom": 0.43, "dimensions_of_bonding": 3, "is_polar": true, "nearest_neighbours_Å": {"Ni–In": 2.67, "Pt–In": 2.79, "Sr–Ni": 3.05, "Sr–Pt": 3.09}, "neighbours": {"Sr1": "3 Ni (1 at 3.05 and 2 at 3.33 Å) and 10 In (4 at 3.42, 2 at 3.52 and 4 at 3.55 Å)", "Sr2": "3 Pt (1 at 3.09 and 2 at 3.30 Å) and 10 In (4 at 3.48, 2 at 3.52 and 4 at 3.64 Å)", "Ni": "6 In (2 at 2.67 and 4 at 2.75 Å) and 3 Sr (1 at 3.05 and 2 at 3.33 Å)", "Pt": "6 In (2 at 2.79 and 4 at 2.82 Å) and 3 Sr (1 at 3.09 and 2 at 3.30 Å)", "In1": "2 Ni at 2.75 Å, 1 Pt at 2.79 Å, 3 In (1 at 2.95 and 2 at 3.12 Å) and 5 Sr (2 at 3.48, 1 at 3.52 and 2 at 3.55 Å)", "In2": "1 Ni at 2.67 Å, 2 Pt at 2.82 Å, 3 In (2 at 3.12 and 1 at 3.20 Å) and 5 Sr (2 at 3.42, 1 at 3.52 and 2 at 3.64 Å) [1 more In at 3.62 Å]"}, "lowest_mixture_of_other_formulas": [{"formula": "SrPtIn2", "space_group": "Cmcm", "share_of_atoms": 0.5, "formation_energy_eV_per_atom": -0.8, "structure_is_from": "the Materials Project"}, {"formula": "SrIn2", "space_group": "P6_3/mmc", "share_of_atoms": 0.375, "formation_energy_eV_per_atom": -0.621, "structure_is_from": "the Materials Project"}, {"formula": "Ni", "share_of_atoms": 0.125}], "energy_above_that_mixture_meV_per_atom": 30}, "structure": {"cell": {"a": 7.843, "b": 4.43, "c": 11.09}, "sites": [["Sr", "2a", 0, 0, 0], ["Sr", "2b", 0.5, 0, 0.1117], ["Ni", "2a", 0, 0, 0.2754], ["Pt", "2b", 0.5, 0, 0.8327], ["In", "4c", 0.1879, 0, 0.7116], ["In", "4c", 0.2961, 0, 0.3944]], "relaxed_in": "r²SCAN", "before_relaxation": {"source": "a calculated one from the Open Quantum Materials Database", "space_group": "Amm2", "cell": {"a": 7.962, "b": 4.463, "c": 11.061}, "sites": [["Sr", "2a", 0, 0, 0], ["Sr", "2b", 0.5, 0, 0.1173], ["Ni", "2a", 0, 0, 0.2774], ["Pt", "2b", 0.5, 0, 0.8362], ["In", "4c", 0.1894, 0, 0.7108], ["In", "4c", 0.296, 0, 0.4006]]}}, "notes_on_the_results": {"notes": ["The formation energy is relative to fcc Sr (ferromagnetic in r²SCAN, unlike the real metal; the moments lower that metal by about 8 meV per Sr atom), ferromagnetic fcc Ni, fcc Pt and tetragonal In.", "No lower state came from starting with parallel or opposed spins."]}, "run_times": {"relaxation_and_ground_state": ["The learned potential PET-OMat, first guess at the structure, which DFT may not use (8 atoms): 7 s on 4 vCPUs (AMD EPYC).", "r²SCAN single point, 5 runs (8 atoms): from 14 s (192 k-points, light settings) to 39 s (540 k-points) on 4 vCPUs (AMD EPYC), summing to 2.1 min.", "r²SCAN single point, 4 runs (16 atoms, 96 k-points, spin-polarised, light settings): 20 to 37 s each on 16 vCPUs, summing to 1.7 min.", "r²SCAN relaxation, 2 runs (8 atoms): 16 s (240 k-points, 6 steps) and 19 s (540 k-points, 4 steps) on 16 vCPUs (AMD EPYC).", "r²SCAN single point with band energies (8 atoms, 240 k-points, bands at 217 k-points): 20 s on 16 vCPUs (AMD EPYC).", "r²SCAN single point with density of states (8 atoms, 108 k-points, 864-point k-mesh for the density of states): 13 s on 16 vCPUs (AMD EPYC).", "r²SCAN+SOC single point with density of states (8 atoms, 108 k-points, 864-point k-mesh for the density of states): 34 s on 16 vCPUs (AMD EPYC).", "Together these used 63 vCPU-minutes."]}}